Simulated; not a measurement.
{"formula": "AgAlSeS", "space_group": "Cc", "property": "doping limits", "method": {"name": "r²SCAN supercells of the charged native defects, at one k-point, corrected for their size, and set against HSE06's band edges", "program": "VASP 6.6.1, with our DFT code for the band edges and the permittivity, and pydefect 0.10.1 for the correction", "known_error": "Where two crystals' limits differed by 0.75 eV or more, the one with the lower value had reached the higher measured carrier density in 26 of 26 p-type pairs, mostly against three oxides, and 36 of 47 n-type ones, and in wide gaps the limits can be too hopeful by 0.7 eV or more."}, "notes": ["The limits are from vacancies of Ag, Al, Se and S; interstitial Ag, Al, Se and S; the antisites S on Ag, S on Al, Se on Ag, Se on Al, Ag on S, Ag on Se, Al on S, Al on Se, Al on Ag and Ag on Al. Net charges are in brackets, with any spin. With its electrons paired, each is taken at its usual charges, or, if it has none, at growing charges of both signs, up to one that is too great for it, and beyond 4 only as far as its ions' full charges lead. Unpaired electrons are tried where one of those states has a level for them. A listed state needn't be the defect's stable one anywhere in the gap, and at a high charge may include carriers that the host traps beside it. The supercell has 48 atoms, and its images lie 10.7 Å apart. There, at one mean-value k-point, away from Γ, VASP relaxed 91 defect structures with PBEsol, and then, with r²SCAN, each defect's best at each charge that it held. A relaxation stops, often at its first step in the second functional, once it is predicted to gain under 4 meV more in the first or 8 meV in the second, and that gain is counted. One that runs out of steps may have up to 50 meV left. The size correction (after Kumagai and Oba) uses a static permittivity of 7.8 to 8.3 by axis.", "A limit is the Fermi level at which the first of these native defects costs nothing, and says nothing of whether a dopant dissolves or is shallow.", "The remaining notes are on the crystal's structure and ground state.", "r²SCAN puts Cu's and Ag's filled d levels too high, so such a compound's gap is typically 0.6 to 1.1 eV too narrow, and can close."], "values": {"host_band_gap_eV": 2.68, "p_type_limit_above_valence_band_eV": 0.02, "n_type_limit_below_conduction_band_eV": 0.96, "growth_for_these_limits": "the best for each doping"}, "structure": {"cell": {"a": 8.291, "b": 8.303, "c": 6.677, "beta": 127.36}, "sites": [["Ag", "4a", 0, 0.1414, 0], ["Al", "4a", 0.016, 0.3799, 0.5011], ["Se", "4a", 0.1545, 0.1399, 0.747], ["S", "4a", 0.1173, 0.4013, 0.2543]], "relaxed_in": "r²SCAN", "starting_structure": "a calculated one, made by putting other elements into a structure from the Materials Project or the Crystallography Open Database and relaxing it with the learned potential PET-OMat"}, "ground_state": {"method": "r²SCAN", "program": "our DFT code", "energy_above_hull_meV_per_atom": 4, "magnetic_order": "none"}, "notes_on_the_results": {"notes": ["Aligned by the mean electrostatic potential, HSE06's valence-band top lies 0.47 eV below r²SCAN's, and its conduction-band bottom 0.11 eV above r²SCAN's, whose gap is 2.10 eV with the supercell's settings. The chemical potentials are bounded by the crystal's competing phases, calculated in our DFT code with r²SCAN at 0 K. Any lower form of its own formula is ignored. These energies put the crystal 4 meV per atom above its competing phases of other formulas, which is within the functional's error, so it is taken as level with them, which narrows the chemical potentials' range or fixes them.", "p-type limit: 0.02 eV, counted from the valence-band top into the gap. With the Fermi level there, Al on Ag (2+) costs nothing. The mean of this limit and that from DD-RSH-CAM's edge is too near zero to tell whether p-type doping is hindered. This is with chemical potentials, counted from the elements at 0 K, of −0.19 eV for Ag, −2.70 eV for Al, −0.04 eV for Se and −0.38 eV for S, in equilibrium with solid AgAlS₂ from the Materials Project, solid AgAlSe₂ from the Materials Project, solid AgSe₂ (structure by analogy) and solid Ag₉AlSe₆ from the Materials Project. The limit depends on how stable solid AgSe₂ really is, for which only a predicted structure was used.", "In that growth, with the Fermi level at the valence-band top, the formation energies, in the order in which the donors would pin it, are −0.04 eV for Al on Ag (2+), 0.14 eV for interstitial Ag (+), 1.66 eV for interstitial Al (3+), 1.12 eV for the S vacancy (2+), 1.17 eV for the Se vacancy (2+), 1.94 eV for Ag on S (3+), 5.47 eV for Al on S (5+), 4.38 eV for Al on S (4+, spin 1/2), 1.12 eV for Se on Ag (+), 2.62 eV for interstitial Al (2+, spin 1/2), 2.65 eV for S on Al (2+, spin 1/2), 4.06 eV for Al on S (3+), 1.40 eV for Se on Al (+), 2.80 eV for Ag on S (2+, spin 1/2), 4.38 eV for Al on Se (3+), 1.70 eV for S on Ag (+), 2.00 eV for Al on Ag (+, spin 1/2), 2.09 eV for Ag on S (+), 2.15 eV for Ag on Se (+), 2.40 eV for S on Al (+), 4.99 eV for Al on S (2+, spin 1/2), 5.07 eV for Al on Se (2+, spin 1/2), 2.98 eV for the Se vacancy (+, spin 1/2), 3.06 eV for the S vacancy (+, spin 1/2), 5.48 eV for Al on Se (+) and 5.59 eV for Al on S (+). Where a defect costs more at a greater charge, by these energies it never takes that charge with the Fermi level in the gap. For Ag on Se (3+), a lower form of Al on S (5+) and Al on Se (5+) there is only a rough estimate from PBEsol, by which each would pin the Fermi level later. Al on Ag (2+) has 2 S at 2.34 Å and 2 Se at 2.44 Å, where Ag had 2 S at 2.55 Å and 2 Se at 2.68 Å.", "n-type limit: 0.96 eV, counted from the conduction-band bottom into the gap. With the Fermi level there, the Ag vacancy (−) costs nothing. This is with chemical potentials, counted from the elements at 0 K, of 0.00 eV for Ag, −2.11 eV for Al, −0.42 eV for Se and −0.77 eV for S, in equilibrium with elemental Ag, solid AgAlS₂ from the Materials Project, solid AgAlSe₂ from the Materials Project and solid Ag₉AlSe₆ from the Materials Project.", "In that growth, with the Fermi level at the conduction-band bottom, the formation energies, in the order in which the acceptors would pin it, are −0.96 eV for the Ag vacancy (−), −0.88 eV for Ag on Al (2−), −0.54 eV for the Al vacancy (3−), 0.29 eV for the Al vacancy (2−, spin 1/2), 0.28 eV for Ag on Al (−, spin 1/2), 1.27 eV for interstitial S (2−), 1.71 eV for interstitial Se (2−), 2.12 eV for the S vacancy (2−), 2.25 eV for the Se vacancy (2−), 4.21 eV for Ag on Se (3−), 4.33 eV for Ag on S (3−), 5.94 eV for Ag on S (4−, spin 1/2), 5.96 eV for Ag on Se (4−, spin 1/2), 3.48 eV for Ag on Se (2−, spin 1/2), 1.77 eV for interstitial S (−, spin 1/2), 3.76 eV for Ag on S (2−, spin 1/2), 1.96 eV for the S vacancy (−, spin 1/2), 5.92 eV for Al on Se (3−), 2.08 eV for interstitial Se (−, spin 1/2), 2.10 eV for the Se vacancy (−, spin 1/2), 6.68 eV for Al on S (3−), 5.21 eV for Al on Se (2−, spin 1/2), 2.83 eV for Ag on Se (−), 5.72 eV for Al on S (2−, spin 1/2), 3.16 eV for Ag on S (−), 5.16 eV for Al on Se (−) and 5.25 eV for Al on S (−). Where a defect costs more at a greater charge, by these energies it never takes that charge with the Fermi level in the gap. Around the Ag vacancy (−), its 2 nearest S (at first 2.55 Å away) move about 0.05 Å inwards, and its 2 nearest Se (at first 2.68 Å away) move about 0.15 Å inwards.", "HSE06 often falls short in a gap this wide. DD-RSH-CAM, a hybrid whose exact exchange follows the crystal's screening in r²SCAN, puts the band edges 3.3 eV apart, by our DFT code and without spin–orbit coupling. With its edges in place of HSE06's, the same defects would give a p-type limit of 0.41 eV and an n-type limit of 1.20 eV. In our tests on four oxides and nitrides, published n-type limits lay within about 0.2 eV of DD-RSH-CAM's, and three p-type ones between the two hybrids'.", "S on Ag (3+), S on Ag (2+), S on Al (3+), Se on Ag (3+), Se on Ag (2+), Se on Al (3+) and Se on Al (2+) are left out, since each doesn't hold that charge here, and takes electrons from the valence band or from distant atoms. Whether a defect holds a charge was tested only in PBEsol or r²SCAN, so a state that is left out might be held with the Fermi level between r²SCAN's band edge and HSE06's. The p-type limit lies beyond r²SCAN's own band edge, so such a state could pin the Fermi level sooner. A hole or an electron in a wide orbital that is made of a band's own states is taken to move with that band's edge from r²SCAN to HSE06. The formation energies above include that change, which is 0.47 eV for S on Al (2+, spin 1/2), 0.47 eV for Ag on S (2+, spin 1/2) and 0.11 eV for Ag on Se (4−, spin 1/2)."]}, "run_times": {"this_property": ["Our DFT code, r²SCAN single point (8 atoms, 60 k-points): 10 s on 4 vCPUs (AMD EPYC).", "Our DFT code, HSE06 single point with band energies (8 atoms, 60 k-points, bands at 3 k-points): 54 s on 16 vCPUs (AMD EPYC).", "Our DFT code, r²SCAN single point with band energies (8 atoms, 5×5×5 k-mesh, bands at 4 k-points): 14 s on 4 vCPUs (AMD EPYC).", "Our DFT code, r²SCAN DFPT Γ-point phonons, permittivity and Born charges with their ground state (8 atoms, 80 k-points, further k-points of its own for the field's response): 42 s on 16 vCPUs (AMD EPYC).", "pydefect, finite-size charge corrections, 144 runs: 2 to 3 s each on 4 vCPUs, summing to 6.5 min.", "Our DFT code, r²SCAN DFPT permittivity and Born charges with their ground state (8 atoms, 80 k-points, further k-points of its own for the field's response): 33 s on 16 vCPUs (AMD EPYC).", "Our DFT code, RPA@r²SCAN dielectric matrix at one q-point with its ground state (8 atoms, 4 k-points, 762 empty bands, 150 eV screening cutoff): 25 s on 16 vCPUs (AMD EPYC).", "Our DFT code, DD-RSH-CAM single point (8 atoms, 60 k-points): 80 s on 16 vCPUs (AMD EPYC).", "Our DFT code, DD-RSH-CAM's screened stand-in single point with band energies (8 atoms, 60 k-points, bands at 3 k-points): 55 s on 16 vCPUs (AMD EPYC).", "Its runs, timed or not, include those on the perfect crystal, and any on an element, but not those behind its hull of competing phases."]}}